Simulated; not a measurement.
{"formula": "MnCo3", "space_group": "I4/mmm", "property": "magnetic ground state among collinear orders", "method": {"name": "r²SCAN", "program": "dft", "known_error": "On metals of V to Ni other than oxides and halides in our tests, it told rightly whether a magnet has a net moment or is an antiferromagnet in 82 of 96, made strong magnets' net moments 14% too large on average, and gave moments to 13 of 22 that have no magnetic order. Its competing phases and elements may have used any of our builds. Put on one zero, their energies agreed within 0.13 meV per atom in nine of ten, but about one magnetic run in fifty ended in another state."}, "notes": ["The moments are spins alone, and a site's is that within a sphere whose radius is about 0.4 of its atom's shortest bond.", "A label such as Co1 counts that element's sites, in the structure's order.", "Moments that are too large can reverse the polarisation's sign, as they do in iron.", "r²SCAN puts the magnetic metals Cr, Fe and Co too low in energy beside many of their compounds, so one that has been made can seem unstable, most of all where that element is among its competing phases.", "In our tests r²SCAN made most magnetic metals' net moments too large, a few by over half. A weak moment can be several times too large, and even a large one may not be real."], "caution": "Some of these results are doubtful; see the notes after them.", "values": {"magnetic_order": "ferromagnetic", "kind_of_order_is_decided_in_this_method": true, "net_moment_μB_per_formula_unit": 9.09, "magnetisation_T": 2.26, "site_moments_μB": {"Mn": 3.52, "Co1": 1.95, "Co2": 1.93}, "spin_polarisation_at_fermi_level_percent": -52, "list_of_orders": [{"order": "parallel spins", "energy_meV_per_magnetic_atom": 0}, {"order": "spins opposed in all of the Co1–Mn pairs at 2.53 Å, none of the Co2–Co2 pairs at 2.53 Å and half of the Co2–Mn pairs at 2.56 Å", "energy_meV_per_magnetic_atom": 101}, {"order": "spins opposed in none of the Co1–Mn pairs at 2.53 Å, none of the Co2–Co2 pairs at 2.53 Å and half of the Co2–Mn pairs at 2.56 Å", "energy_meV_per_magnetic_atom": 104}, {"order": "Co opposed to Mn (spins opposed in all of the Co1–Mn pairs at 2.53 Å, none of the Co2–Co2 pairs at 2.53 Å and all of the Co2–Mn pairs at 2.56 Å)", "energy_meV_per_magnetic_atom": 105}]}, "measured": ["Measured on Co0.75Mn0.25 (alloy, Fm-3m): ordered moment 0.21 μB (for Mn, average moment).", "Measured on Co0.75Mn0.25 (alloy, Fm-3m): saturation moment per atom 0.5 μB (magnetisation)."], "structure": {"cell": {"a": 3.581, "c": 7.314}, "sites": [["Mn", "2a", 0, 0, 0], ["Co", "2b", 0, 0, 0.5], ["Co", "4d", 0, 0.5, 0.25]], "relaxed_in": "r²SCAN", "starting_structure": "a calculated one from the Open Quantum Materials Database"}, "ground_state": {"method": "r²SCAN", "program": "dft", "energy_above_hull_meV_per_atom": 146}, "notes_on_the_results": {"notes": ["By their coarse meshes of k-points, the list's energies can be several meV off.", "The polarisation is averaged over about 0.1 eV, and is negative since it favours the minority spin.", "This is the lowest state found from 14 collinear starts. The list's distances and energies, per Mn or Co atom, are from rougher runs with fewer k-points, on the structure relaxed from parallel spins. With the two compared states relaxed and with the full k-points, the best other state lies 85 meV per Mn or Co atom higher. The list leaves out further states, from +129 up."]}}